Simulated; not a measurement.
{"formula": "CuGa3As2Te2", "space_group": "P-4m2", "property": "Seebeck coefficient against doping and temperature", "of": {"carriers": "electrons"}, "method": {"name": "Boltzmann equation at a constant relaxation time, on HSE06's bands with spin–orbit coupling, as our own script fitted them to its levels and r²SCAN's", "program": "The DFT code and BoltzTraP2 26.3.1", "known_error": "In our tests on 16 doped crystals with gaps under 1 eV in r²SCAN, it missed 66 measured coefficients by 20 μV/K in the median, and nine in ten by under 70. Our checks add no k-points between the lines that a note describes, so a value can occasionally be off by several times what they show, above all where many bands cross near an edge, as in a supercell."}, "notes": ["Each mass is that of one parabolic band with as many electrons and the same conductivity or Seebeck coefficient. Those are of the electrons alone, and count the undoped crystal's own among them.", "The values without an axis are for grains of all orientations side by side.", "While one sign of carrier conducts, the coefficient depends on how the relaxation time changes with energy, and not on its length. The second set of values has scattering in proportion to the density of states, which in doped crystals missed measurements by more, nearly always falling short, and sometimes had the wrong sign.", "Doping only moves the Fermi level in the static crystal's bands, which is crude at 10²¹ per cm³. Phonon drag and polarons are left out, and whether the crystal can be so doped or so heated isn't calculated.", "The remaining notes are on the crystal's structure and ground state.", "r²SCAN+rVV10 puts Cu's and Ag's filled d levels too high, so such a compound's gap is typically 0.6 to 1.1 eV too narrow, and can close.", "With spin–orbit coupling a gap in r²SCAN+rVV10 is usually too narrow, so it needn't be nearer the real one than the gap without."], "caution": "Some of these results are doubtful; see the notes after them.", "structure": {"cell": {"a": 4.098, "c": 11.733}, "sites": [["Cu", "1a", 0, 0, 0], ["Ga", "1d", 0, 0, 0.5], ["Ga", "2f", 0.5, 0.5, 0.2653], ["As", "2g", 0, 0.5, 0.3822], ["Te", "2g", 0, 0.5, 0.8742]], "relaxed_in": "r²SCAN+rVV10", "starting_structure": "a calculated one, made by putting other elements into a structure from the Materials Project or the Crystallography Open Database and relaxing it with the learned potential PET-OMat"}, "values": {"net_doping_per_cm3": [1e+18, 1e+19, 1e+20, 1e+21], "seebeck_coefficient_microvolt_per_K": {"300 K": [-310, -154, -53, null], "600 K": [-433, -247, -106, null], "900 K": [-491, -316, -157, null]}, "seebeck_coefficient_with_scattering_by_density_of_states_microvolt_per_K": {"300 K": [-167, -66, -17, null], "600 K": [-309, -143, -41, null], "900 K": [-384, -206, -67, null]}, "seebeck_coefficient_by_axis_microvolt_per_K": {"a": {"300 K": [-310, -155, -55, null], "600 K": [-436, -249, -109, null], "900 K": [-494, -321, -163, null]}, "c": {"300 K": [-308, -151, -50, null], "600 K": [-427, -241, -99, null], "900 K": [-486, -305, -143, null]}}, "conductivity_over_relaxation_time_1e18_per_ohm_m_s": {"300 K": [0.21, 1.9, 14, null], "600 K": [0.17, 1.7, 14, null], "900 K": [0.16, 1.5, 13, null]}, "conductivity_over_relaxation_time_by_axis_1e18_per_ohm_m_s": {"a": {"300 K": [0.22, 1.9, 15, null], "600 K": [0.18, 1.7, 15, null], "900 K": [0.17, 1.6, 14, null]}, "c": {"300 K": [0.2, 1.7, 12, null], "600 K": [0.16, 1.5, 12, null], "900 K": [0.14, 1.3, 11, null]}}, "undoped_seebeck_coefficient_microvolt_per_K": {"600 K": -400, "900 K": -299}, "undoped_seebeck_coefficient_with_scattering_by_density_of_states_microvolt_per_K": {"600 K": -552, "900 K": -406}, "undoped_seebeck_coefficient_by_axis_microvolt_per_K": {"a": {"600 K": -360, "900 K": -265}, "c": {"600 K": -498, "900 K": -390}}, "undoped_conductivity_over_relaxation_time_1e18_per_ohm_m_s": {"600 K": 0.0012, "900 K": 0.037}, "undoped_conductivity_over_relaxation_time_by_axis_1e18_per_ohm_m_s": {"a": {"600 K": 0.0013, "900 K": 0.041}, "c": {"600 K": 0.001, "900 K": 0.03}}, "undoped_carriers_of_each_sign_per_cm3": {"600 K": 5200000000000000.0, "900 K": 1.8e+17}, "fermi_level_above_the_conduction_band_bottom_eV": {"300 K": [-0.01, 0.07, 0.24, null], "600 K": [-0.1, 0.03, 0.22, null], "900 K": [-0.23, -0.04, 0.19, null]}, "conductivity_mass_in_electron_masses": {"300 K": [0.13, 0.15, 0.2, null], "600 K": [0.16, 0.17, 0.21, null], "900 K": [0.19, 0.19, 0.22, null]}, "seebeck_mass_in_electron_masses": {"300 K": [0.24, 0.29, 0.39, null], "600 K": [0.31, 0.33, 0.42, null], "900 K": [0.38, 0.39, 0.47, null]}, "highest_power_factor_over_relaxation_time_1e10_W_per_m_K2_s": {"300 K": 5.9, "600 K": 23, "900 K": 50}, "doping_at_that_power_factor_per_cm3": {"300 K": 5e+20, "600 K": 6e+20, "900 K": 7e+20}, "seebeck_coefficient_at_that_power_factor_microvolt_per_K": {"300 K": -32, "600 K": -63, "900 K": -91}, "with_a_coefficient_of_at_least_100_microvolt_per_K": {"highest_power_factor_over_relaxation_time_1e10_W_per_m_K2_s": {"300 K": 4.6, "600 K": 16, "900 K": 45}, "doping_at_that_power_factor_per_cm3": {"300 K": 2e+19, "600 K": 1e+20, "900 K": 4e+20}, "seebeck_coefficient_at_that_power_factor_microvolt_per_K": {"300 K": -119, "600 K": -100, "900 K": -100}}, "gap_of_these_bands_eV": 0.8}, "ground_state": {"method": "r²SCAN+rVV10", "program": "dft", "energy_above_hull_meV_per_atom": 16, "magnetic_order": "none"}, "notes_on_the_results": {"notes": ["The bands are r²SCAN's, corrected by a fit to HSE06's own levels at 40 k-points. Near the edges the fit misses a point that is left out of it by about 4 meV, on average.", "The bands have a gap of 0.80 eV, against a gap of 0.29 eV in r²SCAN with spin–orbit coupling. HSE06 was made self-consistent on a thin k-mesh, which can widen a narrow gap by about 0.05 eV.", "Within 0.3 eV of their bottom, the conduction bands have minima at Γ (one valley) and at X (2 valleys, 0.04 eV higher). Valleys with a barrier of under 15 meV between them count as one. Where two bands cross, the interpolation can make the crossing look like a valley.", "The sums count the calculated bands' states within 1.2 eV of the band edges, with BoltzTraP2's limit on the Fermi function's argument (fd._FD_XMAX) set to 60. For the second set, our script finds the mean squared velocity at each energy in bins of 0.005 meV, on up to eight randomly shifted k-meshes.", "BoltzTraP2 interpolated the bands from 721 k-points that symmetry leaves distinct, and misses further points near the edges by about 1 meV. The crystal's lattice planes lie up to 11.7 Å apart, so each k-point near a band edge was put on a line of 16 across the zone, at right angles to those planes. As a check, the sums were repeated with lines of half as many, and with a Fourier series that is smoother from one line to the next, each time with other random shifts. That changes the given tables of Seebeck coefficients and conductivities by 1% or less, with a coefficient's size taken as at least 86 μV/K and at most 500.", "The undoped crystal's own electrons and holes change the coefficient by 10 μV/K or more up to 10¹⁸ per cm³ at 900 K, and the second set's often at heavier doping and lower temperature too. Those values hang on the gap, and on giving electrons and holes the same relaxation time.", "The undoped values hang on the gap, and the coefficient above all on the assumption that electrons and holes have the same relaxation time. At 600 K they hold only for a perfect crystal, since a real one's defects can outnumber so few carriers. At 300 K so few carriers cross the gap that they aren't given.", "A null Seebeck coefficient at one doping is where the Fermi level would lie over 0.5 eV beyond the gap, which wasn't calculated.", "The highest power factor is sought among the dopings of 10¹⁷ to 10²¹ per cm³ that give the coefficient the carriers' own sign, and leave the Fermi level within 0.5 eV of the gap. At 300, 600 and 900 K it is still rising at one of those limits. At 300, 600 and 900 K its coefficient is under 100 μV/K in size, so the carriers' own conduction of heat would leave a poor thermoelectric."]}, "run_times": {"this_property": ["r²SCAN single point, 2 runs (8 atoms): 11 s (50 k-points) and 14 s (196 k-points) on 4 vCPUs (AMD EPYC).", "r²SCAN single point with band energies, 2 runs (8 atoms, 128 k-points): 13 s (bands at 10 k-points) and 30 s (bands at 85 k-points) on 4 vCPUs (AMD EPYC).", "r²SCAN+SOC single point with band energies, 9 runs (8 atoms, 100 k-points): from 22 s (bands at 30 k-points) to 46 s (bands at 105 k-points) on 16 vCPUs, summing to 6.2 min.", "r²SCAN+SOC single point with band energies, 2 runs (8 atoms, 100 k-points): 44 s (bands at 2 k-points) and 45 s (bands at 6 k-points) on 4 vCPUs (AMD EPYC).", "Gaussian-process model of a hybrid's correction to the bands, 3 runs: 2 to 3 s each on 4 vCPUs (AMD EPYC), summing to 8 s.", "HSE06+SOC single point with band energies, 2 runs (8 atoms, 16 k-points, light settings): 2.5 min (bands at 15 k-points) and 2.7 min (bands at 19 k-points) on 16 vCPUs (AMD EPYC).", "BoltzTraP2, band interpolation and Boltzmann transport, 3 runs (8 atoms, 12 bands): from 28 s to 34 s (both of those: 721 irreducible k-points) on 4 vCPUs (AMD EPYC), summing to 92 s.", "BoltzTraP2, band interpolation and search for valleys (8 atoms, 12 bands, 206 irreducible k-points): 10 s on 4 vCPUs (AMD EPYC).", "Together these used 3.3 vCPU-hours."]}}